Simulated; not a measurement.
{"formula": "CsYGeS4", "space_group": "P2_1/m", "property": "spin–orbit splittings at the band edges", "method": {"name": "r²SCAN with spin–orbit coupling", "program": "dft", "known_error": "In our tests on 11 semiconductors with no atom heavier than tellurium, r²SCAN's split-off energies were typically 5% under the measured ones (in Carrier and Wei, arXiv:cond-mat/0403409), while its gaps are usually too narrow, and its spin splittings have had only one test against measurement (Sakano et al., arXiv:1205.3005)."}, "notes": ["The bands, and so the gap, were made self-consistent with spin–orbit coupling, with no atom moved.", "The crystal has an inversion, which with time reversal keeps every level twofold, so no band's spins are split.", "Coordinates of k are in the reciprocal axes of the conventional cell.", "The remaining notes are on the crystal's structure and ground state.", "The gap in r²SCAN+rVV10 is typically 20 to 30% too narrow, by our tests."], "caution": "The crystal's structure or ground state is in some doubt; see the notes after the results.", "structure": {"cell": {"a": 6.408, "b": 6.709, "c": 9.329, "beta": 109.15}, "sites": [["Cs", "2e", 0.2446, 0.25, 0.4416], ["Y", "2e", 0.2736, 0.25, 0.9521], ["Ge", "2e", 0.7181, 0.25, 0.8357], ["S", "2e", 0.9151, 0.25, 0.6841], ["S", "2e", 0.9375, 0.25, 0.0725], ["S", "4f", 0.486, 0.505, 0.8031]], "relaxed_in": "r²SCAN+rVV10", "starting_structure": "a calculated one from the Alexandria database"}, "values": {"r²SCAN_gap_without_the_coupling_eV": 2.55, "r²SCAN_gap_with_the_coupling_eV": 2.55, "valence_top_at": "Γ", "conduction_bottom_at": "zone-boundary point k = (0.5, 0, 0)", "valence_spin_splitting_meV": 0, "valence_spin_splitting_coefficient_α_eV_Å": 0, "conduction_spin_splitting_meV": 0, "conduction_spin_splitting_coefficient_α_eV_Å": 0}, "ground_state": {"method": "r²SCAN+rVV10", "program": "dft", "energy_above_hull_meV_per_atom": 10, "magnetic_order": "none"}, "notes_on_the_results": {"notes": ["Without the coupling, neither edge is a threefold level that lies clear of the other bands, so no split-off energy is given.", "The remaining notes are on the crystal's structure and ground state.", "The crystal lies 10 meV per atom above another structure of this formula, one built by analogy with a form of CsSmGeS₄, in space group P2_12_12_1."]}, "run_times": {"this_property": ["r²SCAN single point, 2 runs (14 atoms): 13 s (24 k-points) and 35 s (96 k-points) on 4 vCPUs (Intel Xeon).", "r²SCAN single point with band energies, 2 runs (14 atoms, 24 k-points): 12 s (bands at 38 k-points) and 14 s (bands at 84 k-points) on 16 vCPUs (Intel Xeon).", "r²SCAN single point with band energies, 2 runs (14 atoms, 24 k-points, bands at 10 k-points): 16 to 19 s each on 4 vCPUs (Intel Xeon).", "r²SCAN+SOC single point with band energies (14 atoms, 24 k-points, with a search for the band edges over many further k-points): 30 s on 16 vCPUs (Intel Xeon).", "Together these used 20 vCPU-minutes."]}}